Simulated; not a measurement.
{"formula": "Hf3N2", "space_group": "P-3m1", "property": "Bader charges", "method": {"name": "r²SCAN, with Bader's analysis of the density", "program": "our DFT code", "known_error": "In our tests on over 100 crystals, our DFT code's and VASP's mean charges of an element differed by 0.01 e in the median, and by about 0.3 e at most, in perchlorates, where our DFT code's match a calculation with all the electrons."}, "notes": ["Sites are numbered by element in the order of the structure's list, and are given only where an element's atoms differ by 0.05 e or more.", "A Bader charge is not an oxidation state: in a salt it's usually smaller, and in an alloy it also counts how the atoms share the space.", "Our own script averages the atoms' charges, and gives any maximum of the density on a bond between two like atoms of a non-metal or metalloid to those atoms.", "Electrons between the atoms, as in an electride, count as an atom's unless the density has a maximum there.", "The values leave out spin–orbit coupling."], "values": {"mean_charges_e": {"Hf": 1.31, "N": -1.96}, "charges_of_unlike_sites_e": {"Hf1": 2.16, "Hf2": 0.88}, "mean_basin_volumes_Å3": {"Hf": 15.1, "N": 11.9}}, "structure": {"cell": {"a": 3.17, "c": 7.94}, "sites": [["Hf", "1a", 0, 0, 0], ["Hf", "2d", "1/3", "2/3", 0.3378], ["N", "2d", "1/3", "2/3", 0.8408]], "relaxed_in": "r²SCAN", "starting_structure": "a calculated one from the Alexandria database"}, "ground_state": {"method": "r²SCAN", "program": "our DFT code", "energy_above_hull_meV_per_atom": 98, "magnetic_order": "none"}, "notes_on_the_results": {"notes": ["The remaining notes are on the crystal's structure and ground state.", "The crystal lies 98 meV per atom above another structure of this formula, one from the Materials Project in space group R-3m."]}, "run_times": {"this_property": ["Our DFT code, r²SCAN single point with Bader charges (5 atoms, 1,701 k-points): 32 s on 4 vCPUs (Intel Xeon)."]}}